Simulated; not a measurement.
{"formula": "Sr2Cu4AuSb3", "space_group": "P-4m2", "property": "orbital make-up of the electronic states", "method": {"name": "r²SCAN, with Löwdin's projections of the states", "program": "our DFT code", "known_error": "In our tests on 61 crystals, our DFT code and VASP agreed within 0.05 eV on a centre and 1 point on a share nine times in ten, but another choice of orbitals often changes a share by 10 to 60% of itself, and typically moves a centre by 0.1 eV, or by 0.3 for an early metal's d and 0.7 for a metal's p."}, "notes": ["Our DFT code projects the states on free atoms' orbitals, made orthogonal by Löwdin's method, and our own script averages over energy, so counts and shares are approximate.", "A shell's centre is the mean energy of the middle 80% of its filled states, over all its element's atoms, and its marks are the means around their 10% and 90% points. Its count includes its share of the bonds, so a formally empty shell has one too.", "Energies are from the Fermi level, and states are counted down to −12 eV, or −17 for Sb 5s and Sb 5p. A shell may have gaps between its marks, so its centre is a mean and needn't be a level. Weight in a distant band can pull a mark far out, and the centre too.", "Densities of states are of both spins, and are converged to about 5%, except beside narrow peaks and in dips. Those at the Fermi level are averaged over about 0.1 eV, so beside a steep edge they take in its tail.", "The rest of the states lies in shells that aren't named, such as most elements' outer s, or in no orbital, as between the atoms. Most metals' empty p shells aren't projected on, so their neighbours' counts and shares take in part of that weight.", "The empty d shell of Sr is projected on for the shares, and not for the counts.", "The d shell of Sr is wide enough to take in part of the neighbours' states, so its weight at the Fermi level can be too high.", "These states are calculated without spin–orbit coupling, which would split Au 5d and Sb 5p."], "values": {"filled_shells": {"Cu 3d": {"electrons_per_atom": 9.8, "centre_eV": -3.13, "lower_mark_eV": -4.2, "upper_mark_eV": -2.1}, "Au 5d": {"electrons_per_atom": 9.8, "centre_eV": -4.79, "lower_mark_eV": -5.7, "upper_mark_eV": -2.7}, "Sb 5s": {"electrons_per_atom": 1.7, "centre_eV": -9.86, "lower_mark_eV": -10.8, "upper_mark_eV": -4.8}, "Sb 5p": {"electrons_per_atom": 4.3, "centre_eV": -3.17, "lower_mark_eV": -5.6, "upper_mark_eV": -0.8}}, "states_at_the_fermi_level_per_eV_per_atom": 0.26, "mean_states_per_eV_per_atom_in_ranges_from_the_fermi_level": {"−1.5 to 0 eV": 0.39, "−0.3 to 0 eV": 0.26, "0 to 0.3 eV": 0.33, "0 to 1.5 eV": 0.27}, "shares_at_the_fermi_level_percent": {"Sb 5p": 46, "Cu 3d": 17, "Sr 4d": 16, "Au 5d": 3, "Sb 5s": 2, "the rest": 15}, "states_at_the_fermi_level_per_eV_per_atom_of_its_element": {"Sr 4d": 0.21, "Cu 3d": 0.11, "Au 5d": 0.067, "Sb 5s": 0.019, "Sb 5p": 0.41}}, "structure": {"cell": {"a": 4.508, "c": 10.603}, "sites": [["Sr", "2g", 0, 0.5, 0.2487], ["Cu", "1a", 0, 0, 0], ["Cu", "1b", 0.5, 0.5, 0], ["Cu", "2g", 0, 0.5, 0.6255], ["Au", "1c", 0.5, 0.5, 0.5], ["Sb", "1d", 0, 0, 0.5], ["Sb", "2g", 0, 0.5, 0.867]], "relaxed_in": "r²SCAN", "starting_structure": "a calculated one from the Alexandria database"}, "ground_state": {"method": "r²SCAN", "program": "our DFT code", "energy_above_hull_meV_per_atom": 49, "magnetic_order": "none"}, "notes_on_the_results": {"notes": ["Within 1.5 eV of the Fermi level the density of states, per eV and atom and averaged over about 0.1 eV, is highest (0.61) at the lower end of that range. Within 1.5 eV of the Fermi level it is lowest (0.18) at +1.10 eV."]}, "run_times": {"this_property": ["Our DFT code, r²SCAN single point with density of states, 2 runs (10 atoms, 256 k-points, 1,575-point k-mesh for the density of states): 39 to 41 s each on 16 vCPUs (AMD EPYC).", "Of these, the runs added for the analysis of the shells (methods run: r²SCAN) used 10 vCPU-minutes.", "Of these, the runs added for the analysis of the Fermi level (methods run: r²SCAN) used 11 vCPU-minutes.", "A calculation may also rest on runs that weren't added for it."]}}